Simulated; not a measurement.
{"formula": "SrRhCu3", "space_group": "Cmcm", "property": "magnetic ground state among collinear orders", "method": {"name": "r²SCAN", "program": "dft", "known_error": "On metals with no moment on V to Ni or in an f shell in our tests, it told rightly whether a magnet has a net moment or is an antiferromagnet in 4 of 7, gave moments to 7 of 18 that have no magnetic order, and made weak magnets' moments several times too large. Its competing phases and elements may have used any of our builds. Put on one zero, their energies agreed within 0.13 meV per atom in nine of ten, but about one magnetic run in fifty ended in another state."}, "notes": ["The moments are spins alone, and a site's is that within a sphere whose radius is about 0.4 of its atom's shortest bond."], "caution": "Some of these results are doubtful; see the notes after them.", "structure": {"cell": {"a": 5.665, "b": 11.975, "c": 5.02}, "sites": [["Sr", "4c", 0, 0.3977, 0.25], ["Rh", "4a", 0, 0, 0], ["Cu", "4c", 0, 0.8089, 0.25], ["Cu", "8g", 0.2147, 0.1583, 0.25]], "relaxed_in": "r²SCAN", "starting_structure": "a calculated one from the Alexandria database"}, "values": {"magnetic_order": "antiferromagnetic", "kind_of_order_is_decided_in_this_method": true, "net_moment_μB_per_formula_unit": 0.0, "site_moments_μB": {"Rh": [0.43, -0.43]}, "list_of_orders": [{"order": "the ground state's order (spins opposed in none of the Rh–Rh pairs at 5.66 Å and all at 6.62 Å)", "energy_meV_per_magnetic_atom": -4.7}, {"order": "spins opposed in all of the Rh–Rh pairs at 5.66 Å and half at 6.62 Å", "energy_meV_per_magnetic_atom": -1.0}, {"order": "parallel spins", "energy_meV_per_magnetic_atom": 0}, {"order": "no moments", "energy_meV_per_magnetic_atom": 15.8}]}, "ground_state": {"method": "r²SCAN", "program": "dft", "energy_above_hull_meV_per_atom": 138}, "notes_on_the_results": {"notes": ["By their coarse meshes of k-points, the list's energies can be several meV off.", "Spins are parallel out to 6.20 Å, and opposed in all of the Rh–Rh pairs at 6.62 Å and in all at 7.08 Å. The spins form alternating (010) layers, 6.0 Å apart. DFT often gives a metal weak moments that the real one lacks, so this one's may not be real.", "This is the lowest state found from ten collinear starts. The list's distances and energies, per Rh, are from rougher runs with fewer k-points, on the structure relaxed from parallel spins. With the full k-points, and relaxed only where that promised a gain, this state lies 5.1 meV per Rh below parallel spins. Relaxing this order promised next to no gain, so its structure is the one to which the parallel start relaxed.", "The ground state leaves out spin–orbit coupling, which is strong on Rh, and can change or remove the moments, and with them the order and any gap."]}}